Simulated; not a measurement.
{"formula": "Cs2(O2)Cl", "space_group": "C2/m", "property": "effective masses", "method": {"name": "r²SCAN+rVV10 without spin–orbit coupling or phonons, as the bare bands' conductivity masses, averaged over each edge's carriers at 300 K", "program": "The DFT code and BoltzTraP2 26.3.1"}, "notes": ["A carrier's mass is the harmonic mean over directions.", "The distance to the next band is the least at one k-point, among the states within 0.1 eV of the edge.", "A density-of-states mass is that of one band with both spins which would hold as many carriers.", "The moments are held in their order, which a real crystal may have lost at 300 K. Another order, even of nearly the same energy, can halve or double a heavy mass.", "Coordinates of k are in the reciprocal axes of the conventional cell.", "The remaining notes are on the crystal's structure and ground state.", "Where the moments lie on non-metals, the gap in r²SCAN+rVV10 can be far narrower than a hybrid functional's.", "r²SCAN+rVV10 can choose the wrong magnetic order, or give one to a crystal that really has none."], "caution": "Some of these results are doubtful; see the notes after them.", "structure": {"cell": {"a": 9.331, "b": 5.739, "c": 5.533, "beta": 118.35}, "sites": [["Cs", "4i", 0.2643, 0, 0.7384], ["Cl", "2a", 0, 0, 0], ["O", "4i", 0.4345, 0, 0.3764]], "relaxed_in": "r²SCAN+rVV10", "starting_structure": "a calculated one from the Alexandria database"}, "values": {"electron_mass_mₑ": 6.1, "electron_masses_by_direction_mₑ": {"along b": 3.2, "at 12° from c": 7.3, "at 12° from the normal to the bc plane": 25}, "electron_density_of_states_mass_mₑ": 6.4, "effective_density_of_conduction_states_at_300_K_per_cm3": 4.1e+20, "conduction_bottom_at": "zone-boundary point k = (0.5, 0.5, −0.5)", "distance_to_the_next_conduction_band_of_its_spin_eV": 3.4, "distance_to_the_conduction_bottom_of_the_other_spin_eV": 3.12, "hole_mass_mₑ": 7.6, "hole_masses_by_direction_mₑ": {"at 14° from c": 5.0, "at 14° from the normal to the bc plane": 7.6, "along b": 16}, "hole_density_of_states_mass_mₑ": 6.3, "effective_density_of_valence_states_at_300_K_per_cm3": 3.9e+20, "valence_top_at": "zone-boundary point k = (0.5, 0.5, 0)", "distance_to_the_next_valence_band_of_its_spin_eV": 2.62, "distance_to_the_valence_top_of_the_other_spin_eV": 0.45}, "ground_state": {"method": "r²SCAN+rVV10", "program": "dft", "energy_above_hull_meV_per_atom": 21, "magnetic_order": "ferromagnetic", "kind_of_order_is_decided_in_this_method": false}, "notes_on_the_results": {"notes": ["The gap of these bands, 0.81 eV, is well under HSE06's, 2.52, so their edges may be other states than the real ones, or have other shapes.", "The remaining notes are on the crystal's structure and ground state.", "Another structure of this formula, one from Alexandria in space group P4/mbm, lies 12 meV per atom below the crystal.", "The magnetic order is undecided, since the lowest states are too close to rank with confidence.", "The gap depends on the order: in r²SCAN+rVV10 and on the same k-points, another state, with opposed spins and no net moment, has a gap that is 0.12 eV wider."], "on_the_method": {"known_error": "We have no test on magnets or on bands as narrow as its electrons' and holes', whose masses depend strongly on the functional, and whose real carriers often hop as small polarons."}}, "run_times": {"this_property": ["r²SCAN+rVV10 single point with band energies, 5 runs (5 atoms, 336 k-points, spin-polarised): from 7 s (bands at 286 k-points) to 13 s (bands at 320 k-points) on 16 vCPUs, summing to 51 s.", "BoltzTraP2, band interpolation and Boltzmann transport (5 atoms, 3 bands, 369 irreducible k-points): 7 s on 4 vCPUs (Intel Xeon).", "Together these used 14 vCPU-minutes."]}}